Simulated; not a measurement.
{"formula": "BaSrAuAl", "space_group": "R3m", "property": "one free layer's structure and bands, and the energy to peel it off the crystal", "method": {"name": "r²SCAN+rVV10", "program": "dft", "known_error": "In our tests its exfoliation energies lay within the wide scatter of measurements for three crystals and 35% under the one measurement for a fourth, and of gapless layers only graphene has been compared, whose work function it put 0.3 eV too low."}, "notes": ["Energies are for each Å² that the layer has in the crystal.", "The layer is polar, so its work functions are for its lower face and then its upper one, by the heights in its structure.", "The layer's values leave out spin–orbit coupling.", "The layer was relaxed with about 14 Å of vacuum between its images, keeping its symmetry, and wasn't tested for distortions or unstable vibrations. Its cell is converged to about 0.3% by its stress, with any steps made between relaxations in fixed cells.", "The space group and the ground state are the bulk crystal's, as are the sizes of the errors in the later notes, though their warnings about the method hold for the layer too.", "The remaining notes are on the crystal's structure and ground state.", "r²SCAN+rVV10 can give a metal moments that are too large, or that the real one lacks, and can choose the wrong order."], "caution": "Some of these results are doubtful; see the notes after them.", "values": {"exfoliation_energy_meV_per_Å2": 33.5, "exfoliation_energy_meV_per_atom": 149, "layer_band_gap_eV": 0.0, "layer_work_function_eV": [2.53, 2.5], "layer_step_in_vacuum_level_eV": 0.03, "layer_magnetic_order": null, "layer_thickness_between_outermost_nuclei_Å": 4.08, "layer_strain_when_freed_percent": 2.0, "layer_spacing_in_the_crystal_Å": 8.44, "shortest_contact_between_layers_Å": 4.84}, "structure": {"free_layer": {"layer_group_in_its_standard_setting": "p3m1", "cell": {"a": 4.615, "b": 4.615, "gamma": 120.0}, "columns": ["element", "x", "y", "height_Å"], "atoms": [["Ba", 0.0, 0.0, -2.042], ["Sr", 0.0, 0.0, 2.042], ["Au", 0.3333, 0.6667, 0.133], ["Al", 0.6667, 0.3333, 0.102]], "relaxed_in": "r²SCAN+rVV10"}, "bulk_crystal": {"cell": {"a": 4.526, "c": 25.309}, "sites": [["Ba", "3a", 0, 0, 0], ["Sr", "3a", 0, 0, 0.1723], ["Au", "3a", 0, 0, 0.4249], ["Al", "3a", 0, 0, 0.7567]], "relaxed_in": "r²SCAN+rVV10", "starting_structure": "a calculated one from the Alexandria database"}}, "ground_state": {"method": "r²SCAN+rVV10", "program": "dft", "energy_above_hull_meV_per_atom": 64, "magnetic_order": "ferromagnetic", "kind_of_order_is_decided_in_this_method": false}, "notes_on_the_results": {"notes": ["Those differ slightly, which adds to the error of any difference between the runs, and can by itself fail a check.", "The crystal's moments died in the free layer, and its values are without them. But its runs passed through a lower state on the way, so it may well be magnetic, and no order is given.", "The shortest contact between the crystal's layers is Ba–Sr, which may be partly a chemical bond, unlike those in the van der Waals crystals of our tests.", "The remaining notes are on the crystal's structure and ground state.", "The magnetic order is undecided, since no order with opposed spins was tried."]}, "run_times": {"this_property": ["r²SCAN+rVV10 single point, 4 runs (4 atoms, 1,152 k-points, spin-polarised): 45 s to 2.3 min each on 16 vCPUs, summing to 6.5 min.", "r²SCAN+rVV10 single point, 5 runs (4 atoms, 144 k-points, cell with vacuum): from 25 s to 7.0 min (spin-polarised) on 4 vCPUs (Intel Xeon), summing to 18 min.", "r²SCAN+rVV10 relaxation in a fixed cell, 4 runs (4 atoms, 144 k-points, cell with vacuum): from 55 s (3 steps) to 2.3 min (4 steps) on 4 vCPUs (Intel Xeon), summing to 5.8 min.", "r²SCAN+rVV10 single point with band energies (4 atoms, 144 k-points, bands at 95 k-points, cell with vacuum): 24 s on 16 vCPUs (Intel Xeon).", "Together these used 3.5 vCPU-hours."]}}